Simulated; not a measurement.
{"formula": "K2BaMo2O8", "space_group": "R-3m", "property": "infrared spectrum", "method": {"name": "r²SCAN, from the harmonic vibrations at Γ and the Born charges", "program": "dft", "known_error": "In our tests of r²SCAN on 200 measured infrared and Raman lines of 41 crystals, half of the frequencies were within 1.6% and nine in ten within 7%, soft ones worst, but no intensity was compared with a measurement."}, "notes": ["By symmetry, the optical modes are 5A1g + 6Eg, seen in Raman spectra alone; 5A2u + 6Eu, seen in infrared spectra alone; and A1u + A2g, seen in neither.", "Only a few kinds of bond are examined in naming a mode's motion, so it may also stretch others.", "The lines are at their harmonic, transverse frequencies, and a negative one is imaginary. Stability away from Γ wasn't calculated. Intensities are areas, averaged over directions and for a mole of the formula as it's written. A relative one has the largest as 100, and is null where symmetry forbids the line. Brackets give the direction of the field that is absorbed. Only the main shares of the kinetic energy are given.", "The remaining notes are on the crystal's structure and ground state.", "In a wide-gap oxide of Ti, V, Nb, Ta, Mo or W, the gap in r²SCAN is typically 0 to 15% below the measured edge of absorption, by our tests."], "caution": "Some of these results are doubtful; see the notes after them.", "values": {"infrared_active_lines": 11, "strongest_line_cm-1": null, "as_calculated_for_the_unstable_structure": {"strongest_line_cm-1": 834, "its_intensity_km_per_mol": 3398, "total_intensity_km_per_mol": 5789, "highest_polar_longitudinal_frequency_cm-1": 925, "lines": [{"frequency_cm-1": -28, "symmetry": "Eu (⊥ c)", "relative_intensity": 2, "raman_active": false, "kinetic_energy": "O 47%, Ba 44%"}, {"frequency_cm-1": 58, "symmetry": "A2g", "relative_intensity": null, "raman_active": false, "kinetic_energy": "O 100%", "motion": "turns MoO₄ groups"}, {"frequency_cm-1": 77, "symmetry": "Eg", "relative_intensity": null, "raman_active": true, "kinetic_energy": "Mo 52%, O 44%", "motion": "shifts MoO₄ groups"}, {"frequency_cm-1": 80, "symmetry": "A1u", "relative_intensity": null, "raman_active": false, "kinetic_energy": "O 100%", "motion": "turns MoO₄ groups"}, {"frequency_cm-1": 93, "symmetry": "Eu (⊥ c)", "relative_intensity": 9, "raman_active": false, "kinetic_energy": "K 80%"}, {"frequency_cm-1": 111, "symmetry": "Eg", "relative_intensity": null, "raman_active": true, "kinetic_energy": "K 94%"}, {"frequency_cm-1": 112, "symmetry": "A1g", "relative_intensity": null, "raman_active": true, "kinetic_energy": "Mo 53%, K 24%, O 23%", "motion": "shifts MoO₄ groups"}, {"frequency_cm-1": 132, "symmetry": "Eg", "relative_intensity": null, "raman_active": true, "kinetic_energy": "O 91%", "motion": "turns MoO₄ groups"}, {"frequency_cm-1": 132, "symmetry": "A2u (∥ c)", "relative_intensity": 2, "raman_active": false, "kinetic_energy": "Ba 71%, Mo 21%"}, {"frequency_cm-1": 147, "symmetry": "Eu (⊥ c)", "relative_intensity": 6, "raman_active": false, "kinetic_energy": "O 62%, Ba 30%", "motion": "turns MoO₄ groups"}, {"frequency_cm-1": 160, "symmetry": "A1g", "relative_intensity": null, "raman_active": true, "kinetic_energy": "K 76%, Mo 16%"}, {"frequency_cm-1": 168, "symmetry": "A2u (∥ c)", "relative_intensity": 4, "raman_active": false, "kinetic_energy": "K 85%"}, {"frequency_cm-1": 314, "symmetry": "Eg", "relative_intensity": null, "raman_active": true, "kinetic_energy": "O 99%", "motion": "bends MoO₄ groups"}, {"frequency_cm-1": 315, "symmetry": "Eu (⊥ c)", "relative_intensity": 5, "raman_active": false, "kinetic_energy": "O 76%, Mo 23%", "motion": "bends MoO₄ groups"}, {"frequency_cm-1": 331, "symmetry": "Eu (⊥ c)", "relative_intensity": 1, "raman_active": false, "kinetic_energy": "O 100%", "motion": "bends MoO₄ groups"}, {"frequency_cm-1": 332, "symmetry": "A2u (∥ c)", "relative_intensity": 9, "raman_active": false, "kinetic_energy": "O 83%, Mo 16%", "motion": "bends MoO₄ groups"}, {"frequency_cm-1": 351, "symmetry": "Eg", "relative_intensity": null, "raman_active": true, "kinetic_energy": "O 83%, Mo 17%", "motion": "bends MoO₄ groups"}, {"frequency_cm-1": 384, "symmetry": "A1g", "relative_intensity": null, "raman_active": true, "kinetic_energy": "O 91%", "motion": "bends MoO₄ groups"}, {"frequency_cm-1": 831, "symmetry": "Eg", "relative_intensity": null, "raman_active": true, "kinetic_energy": "O 79%, Mo 21%", "motion": "stretches Mo–O antisymmetrically"}, {"frequency_cm-1": 834, "symmetry": "Eu (⊥ c)", "relative_intensity": 100, "raman_active": false, "kinetic_energy": "O 79%, Mo 21%", "motion": "stretches Mo–O antisymmetrically"}, {"frequency_cm-1": 858, "symmetry": "A2u (∥ c)", "relative_intensity": 32, "raman_active": false, "kinetic_energy": "O 82%, Mo 18%", "motion": "stretches Mo–O antisymmetrically"}, {"frequency_cm-1": 861, "symmetry": "A1g", "relative_intensity": null, "raman_active": true, "kinetic_energy": "O 79%, Mo 21%", "motion": "stretches Mo–O antisymmetrically"}, {"frequency_cm-1": 918, "symmetry": "A1g", "relative_intensity": null, "raman_active": true, "kinetic_energy": "O 100%", "motion": "stretches Mo–O symmetrically"}, {"frequency_cm-1": 919, "symmetry": "A2u (∥ c)", "relative_intensity": 0, "raman_active": false, "kinetic_energy": "O 100%", "motion": "stretches Mo–O symmetrically"}]}}, "structure": {"cell": {"a": 5.999, "c": 21.411}, "sites": [["K", "6c", 0, 0, 0.1963], ["Ba", "3a", 0, 0, 0], ["Mo", "6c", 0, 0, 0.4041], ["O", "6c", 0, 0, 0.3217], ["O", "18h", 0.1613, 0.8387, 0.5694]], "relaxed_in": "r²SCAN", "starting_structure": "a calculated one from the Materials Cloud three-dimensional crystals database, as copied in the data set Massive Atomic Diversity"}, "ground_state": {"method": "r²SCAN", "program": "dft", "energy_above_hull_meV_per_atom": 0, "magnetic_order": "none"}, "notes_on_the_results": {"notes": ["No line or strength counts as a value, since the structure is unstable.", "The Born charges, as means over directions and each element's atoms, are 1.36 for K, 2.73 for Ba, 3.45 for Mo and −1.54 for O. A line's dipole needn't follow from the mean Born charges, since their principal values run from −2.91 to −0.78 for O.", "An imaginary frequency means that in r²SCAN the crystal would distort along that vibration. Moving the atoms along the vibration at 28i cm⁻¹ would lower the space group to Cm or C2, or further, depending on how its components are combined."]}, "run_times": {"this_property": ["r²SCAN DFPT Γ-point phonons, permittivity and Born charges with their ground state (13 atoms, 50 k-points, further k-points of its own for the field's response): 20 s on 16 vCPUs (AMD EPYC)."]}}